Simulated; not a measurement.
{"material": "amorphous Sn₃₈Ga₃₂In₃₀ oxide", "nominal_atomic_percent": {"Ga": 11.9, "In": 11.15, "O": 62.83, "Sn": 14.13}, "how_its_cells_were_made": "The learned potential PET-MAD-S 1.6 cooled 6 melts of about 100 atoms (starting temperature 3300 to 4100 K) at 73 to 91 K/ps, with its pressure corrected to DFT's, to 45% of their starting temperature, and then to 300 K in a few ps. VASP, in r²SCAN+rVV10 without spin, then relaxed each glass's atoms and volume at 0 K. Springs kept the hot anions from pairing. So fast a quench leaves more disorder than a real glass has, and the composition may really crystallise or unmix.", "cell": "Number 5 of 6. One cell's values scatter about the glass's.", "atoms_in_the_cell": {"Ga": 12, "In": 10, "O": 61, "Sn": 14}, "structure": {"method": "A learned potential's quench, last relaxed in r²SCAN+rVV10 by our DFT code.", "cubic_cell_side_angstrom": 10.73, "positions_angstrom": {"Ga": [[5.1, 8.44, 3.52], [5.98, 10.39, 6.18], [0.15, 8.11, 8.09], [8.78, 8.44, 3.44], [8.88, 0.96, 3.86], [6.78, 10.57, 9.29], [8.51, 8.22, 10.23], [6.23, 3.37, 3.75], [7.0, 6.17, 1.77], [4.06, 0.76, 0.24], [8.53, 3.24, 1.97], [8.39, 8.99, 6.76]], "In": [[1.37, 4.76, 7.31], [3.17, 9.79, 8.32], [3.54, 7.08, 5.79], [1.15, 8.28, 0.3], [6.62, 0.13, 1.96], [4.24, 1.07, 4.08], [7.06, 6.45, 5.27], [9.63, 5.35, 10.09], [6.49, 3.07, 10.2], [1.84, 9.28, 3.32]], "O": [[7.89, 1.95, 0.84], [6.64, 8.42, 6.25], [2.01, 0.63, 3.8], [5.05, 9.92, 4.62], [10.16, 0.82, 5.26], [10.61, 8.29, 3.28], [6.07, 8.77, 1.99], [8.15, 6.66, 0.45], [3.19, 1.19, 8.82], [5.45, 10.06, 8.0], [8.69, 2.8, 6.66], [2.53, 10.3, 6.39], [0.22, 1.64, 10.68], [0.67, 6.73, 6.87], [9.83, 4.14, 1.12], [2.63, 1.83, 0.59], [9.14, 2.87, 3.67], [1.94, 7.93, 4.86], [2.58, 5.34, 2.8], [1.55, 8.69, 9.04], [2.87, 5.15, 5.8], [5.18, 6.3, 1.62], [5.82, 7.65, 10.03], [3.54, 8.43, 2.54], [10.06, 9.58, 7.31], [7.57, 10.01, 0.23], [0.27, 4.12, 8.93], [1.49, 10.04, 1.44], [2.88, 3.68, 8.3], [8.83, 5.41, 6.3], [7.95, 4.27, 9.28], [0.75, 3.52, 5.66], [0.21, 6.53, 0.87], [6.34, 6.01, 7.31], [6.9, 1.63, 3.54], [9.65, 7.15, 9.05], [3.94, 7.85, 7.61], [7.68, 8.85, 8.61], [5.72, 1.11, 10.19], [9.98, 9.32, 10.68], [4.74, 3.74, 0.2], [5.13, 6.92, 4.52], [10.57, 5.41, 3.93], [3.83, 9.73, 10.41], [2.99, 6.95, 0.22], [4.38, 3.18, 3.61], [9.04, 7.93, 5.33], [5.85, 3.12, 8.09], [4.61, 0.61, 2.04], [9.92, 0.83, 2.2], [8.06, 10.08, 3.4], [5.24, 1.38, 6.03], [7.05, 4.32, 2.29], [1.23, 3.08, 2.9], [8.41, 0.88, 9.03], [0.55, 1.5, 7.69], [7.82, 0.02, 6.34], [6.75, 4.29, 5.23], [2.94, 2.33, 5.68], [1.89, 4.31, 0.36], [7.74, 6.93, 3.3]], "Sn": [[9.62, 3.96, 5.2], [9.31, 0.49, 0.18], [2.58, 3.88, 4.29], [1.65, 2.73, 9.68], [1.17, 1.28, 1.87], [5.88, 7.81, 8.11], [4.15, 2.31, 7.45], [0.72, 4.95, 1.96], [7.35, 4.24, 7.33], [4.54, 8.15, 0.72], [1.36, 1.05, 5.87], [0.13, 7.12, 4.95], [9.39, 0.98, 7.26], [3.65, 5.15, 0.94]]}}, "density": {"method": "The volume that VASP's r²SCAN+rVV10 gave after the learned potential's quench.", "known_error": "It was 4% from the measured density (root mean square) in 45 oxide glasses and dense films.", "g_per_cm3": 6.21}, "thermal_conductivity": {"method": "Calculated by the harmonic theory of Allen and Feldman, in r²SCAN+rVV10 without spin, by our plane-wave PAW DFT code. That relaxed the cell's atoms again at its volume, to 0.003 eV/Å, and found its force constants by perturbation theory, at 500 eV and Γ. They were interpolated to 4×4×4 wavevectors, with the long-ranged forces of the Born charges. A mode's diffusivity sums its couplings to the others by the heat flux, and we gave that sum's delta function a Gaussian's standard deviation of 1.1 meV, which is four spacings of the lower half of the modes. The modes have Bose–Einstein statistics, and the structure is frozen at every temperature. Anharmonicity, the long free paths of sound waves, any electrons' heat and a film's interfaces are left out.", "known_error": "It usually reads low, and it failed its check on films. For about 55 bulk oxide glasses at room temperature, it gave a median 0.8 of the measured value, and 0.65 to 1.1 for eight in ten. About a quarter of those were measured as diffusivities, which we multiplied by our own heat capacities. For 19 oxide and nitride films the median was 0.8 too, but that range was 0.5 to 1.6, and it predicted the changes between one laboratory's films no better than assuming none. In–Zn and In–Ga–Zn oxides read 0.45 to 0.75, and no oxide of Hf or Zr could be checked. Other temperatures are nearly unchecked, and the cold values can be much lower still, as Si₃N₄'s was at 100 K.", "at_300_k_w_per_m_k": 0.82, "along_x_y_and_z_at_300_k_w_per_m_k": [0.801, 0.816, 0.843], "by_temperature_w_per_m_k": {"100 K": 0.459, "150 K": 0.604, "200 K": 0.703, "250 K": 0.772, "300 K": 0.82, "400 K": 0.88, "500 K": 0.912, "600 K": 0.932}}, "dielectric_response": {"method": "Perturbation theory in r²SCAN+rVV10 by our DFT code, on a shifted 2×2×2 mesh, with the ions' part from the harmonic modes at Γ. One soft mode can dominate that part in a cell.", "known_error": "These weren't themselves checked against measurements. In 356 oxide cells both constants were a median 2% above those of a method in VASP, whose static constant erred by about 25% against measured oxides. That one was 1.6 to 1.8 times too high for five of nine films with much La or Zr, and only 0.4 to 0.6 of the four highest measured constants, those of Nb₂O₅, SrTa₂O₆, LaLuO₃ and a bismuth borate.", "electronic_dielectric_constant": 4.11, "static_dielectric_constant": 13.9, "mean_born_charges_e": {"Ga": 3.02, "In": 3.33, "O": -2.06, "Sn": 4.02}}, "run_times": ["r²SCAN+rVV10 relaxation, perturbation theory with a field and Allen–Feldman sums in our DFT code (97 atoms): 577 s on 16 vCPUs (AMD EPYC)."]}